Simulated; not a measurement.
{"formula": "Ca2InAlS5", "space_group": "Cmc2_1", "property": "Seebeck coefficient against doping and temperature", "of": {"carriers": "holes"}, "method": {"name": "Boltzmann equation at a constant relaxation time, on r²SCAN's bands with spin–orbit coupling", "program": "The DFT code and BoltzTraP2 26.3.1", "known_error": "In our only tests with gaps over 1 eV in r²SCAN, on three oxides and TiCoSb, whose gaps reach 2.2 eV, it fell short of all 14 measured coefficients, typically by a third. Our checks add no k-points between the lines that a note describes, so a value can occasionally be off by several times what they show, above all where many bands cross near an edge, as in a supercell."}, "notes": ["Each mass is that of one parabolic band with as many holes and the same conductivity or Seebeck coefficient.", "The values without an axis are for grains of all orientations side by side.", "While one sign of carrier conducts, the coefficient depends on how the relaxation time changes with energy, and not on its length. The second set of values has scattering in proportion to the density of states, which in doped crystals missed measurements by more, nearly always falling short, and sometimes had the wrong sign.", "Doping only moves the Fermi level in the static crystal's bands, which is crude at 10²¹ per cm³. Phonon drag and polarons are left out, and whether the crystal can be so doped or so heated isn't calculated.", "The remaining notes are on the crystal's structure and ground state.", "The gap in r²SCAN is typically 20 to 30% too narrow, by our tests."], "caution": "Some of these results are doubtful; see the notes after them.", "structure": {"cell": {"a": 3.785, "b": 17.015, "c": 12.076}, "sites": [["Ca", "4a", 0, 0.106, 0], ["Ca", "4a", 0, 0.1275, 0.3491], ["In", "4a", 0, 0.2147, 0.634], ["Al", "4a", 0, 0.4409, 0.2347], ["S", "4a", 0, 0.045, 0.6301], ["S", "4a", 0, 0.2824, 0.987], ["S", "4a", 0, 0.3127, 0.284], ["S", "4a", 0, 0.3609, 0.6675], ["S", "4a", 0, 0.4981, 0.8955]], "relaxed_in": "r²SCAN", "starting_structure": "a calculated one from the Alexandria database"}, "values": {"net_doping_per_cm3": [1e+18, 1e+19, 1e+20, 1e+21], "seebeck_coefficient_microvolt_per_K": {"300 K": [646, 448, 255, null], "600 K": [731, 533, 336, 149], "900 K": [779, 581, 383, 192]}, "seebeck_coefficient_with_scattering_by_density_of_states_microvolt_per_K": {"300 K": [594, 396, 203, null], "600 K": [679, 481, 285, 104], "900 K": [732, 533, 336, 149]}, "seebeck_coefficient_by_axis_microvolt_per_K": {"a": {"300 K": [659, 461, 267, 100], "600 K": [755, 557, 360, 178], "900 K": [815, 616, 419, 230]}, "b": {"300 K": [641, 442, 246, 83], "600 K": [735, 537, 341, 165], "900 K": [806, 607, 410, 227]}, "c": {"300 K": [643, 445, 251, null], "600 K": [720, 522, 324, 133], "900 K": [756, 558, 360, 163]}}, "conductivity_over_relaxation_time_1e18_per_ohm_m_s": {"300 K": [0.016, 0.16, 1.6, 13], "600 K": [0.013, 0.13, 1.3, 11], "900 K": [0.01, 0.1, 1.0, 9.3]}, "conductivity_over_relaxation_time_by_axis_1e18_per_ohm_m_s": {"a": {"300 K": [0.012, 0.12, 1.1, 11], "600 K": [0.01, 0.1, 1.0, 9.7], "900 K": [0.0097, 0.097, 0.97, 9.4]}, "b": {"300 K": [0.0048, 0.048, 0.47, 3.4], "600 K": [0.0036, 0.036, 0.35, 3.1], "900 K": [0.0031, 0.031, 0.31, 2.9]}, "c": {"300 K": [0.033, 0.33, 3.2, 26], "600 K": [0.025, 0.25, 2.4, 20], "900 K": [0.018, 0.18, 1.8, 16]}}, "fermi_level_below_the_valence_band_top_eV": {"300 K": [-0.13, -0.07, -0.01, 0.09], "600 K": [-0.32, -0.2, -0.08, 0.06], "900 K": [-0.54, -0.36, -0.18, 0.02]}, "conductivity_mass_in_electron_masses": {"300 K": [1.7, 1.7, 1.8, 2.1], "600 K": [2.2, 2.2, 2.2, 2.6], "900 K": [2.7, 2.7, 2.7, 3.0]}, "seebeck_mass_in_electron_masses": {"300 K": [3.3, 3.3, 3.3, null], "600 K": [3.1, 3.1, 3.1, 3.0], "900 K": [3.0, 3.0, 3.0, 3.0]}, "highest_power_factor_over_relaxation_time_1e10_W_per_m_K2_s": {"300 K": null, "600 K": 25, "900 K": 34}, "doping_at_that_power_factor_per_cm3": {"300 K": null, "600 K": 7e+20, "900 K": 1e+21}, "seebeck_coefficient_at_that_power_factor_microvolt_per_K": {"300 K": null, "600 K": 172, "900 K": 192}, "gap_of_these_bands_eV": 2.5}, "ground_state": {"method": "r²SCAN", "program": "dft", "energy_above_hull_meV_per_atom": 37, "magnetic_order": "none"}, "notes_on_the_results": {"notes": ["The bands have a gap of 2.50 eV, against a gap of 2.51 eV without spin–orbit coupling.", "The sums count the calculated bands' states within 1.2 eV of the band edges, with BoltzTraP2's limit on the Fermi function's argument (fd._FD_XMAX) set to 60. For the second set, our script finds the mean squared velocity at each energy in bins of 0.005 meV, on up to eight randomly shifted k-meshes.", "BoltzTraP2 interpolated the bands from 427 k-points that symmetry leaves distinct, and misses further points near the edges by about 2 meV. The crystal's lattice planes lie up to 12.1 Å apart, so each k-point near a band edge was put on a line of 12 across the zone, at right angles to those planes. As a check, the sums were repeated with lines of half as many, and with a Fourier series that is smoother from one line to the next, each time with other random shifts. That changes the given tables of Seebeck coefficients and conductivities by 4% or less, with a coefficient's size taken as at least 86 μV/K and at most 500. Any that it changes by over 5%, or doesn't give, is null, as is an axis's coefficient wherever its conductivity is. So is any mass or power factor that rests on one, or itself changes by over 10%, or whose best doping isn't settled.", "The highest power factor is sought among the dopings of 10¹⁷ to 10²¹ per cm³ that give the coefficient the carriers' own sign, and leave the Fermi level within 0.5 eV of the gap. At 900 K it is still rising at one of those limits."]}, "run_times": {"this_property": ["r²SCAN+SOC single point with band energies, 3 runs (18 atoms, 24 k-points): from 63 s (bands at 28 k-points) to 3.4 min (bands at 159 k-points) on 16 vCPUs (Intel Xeon), summing to 5.8 min.", "r²SCAN+SOC single point with band energies (18 atoms, 24 k-points, bands at 249 k-points): 5.5 min on 16 vCPUs (Intel Xeon).", "BoltzTraP2, band interpolation and Boltzmann transport, 3 runs (18 atoms, 36 bands): from 24 s to 33 s (both of those: 427 irreducible k-points) on 4 vCPUs (AMD EPYC), summing to 84 s.", "Together these used 3.1 vCPU-hours."]}}